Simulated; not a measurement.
{"formula": "Na3Mg2NpS6", "space_group": "C2/m", "property": "band gap", "method": {"name": "HSE06, without phonons or spin–orbit coupling", "program": "dft", "known_error": "We have no test on such magnets, and in our tests on four magnetic dioxides of actinides HSE06 missed the measured gap by 0.3 eV on average."}, "notes": ["Whether the gap is direct is judged in the zone of the magnetic cell, which is twice as large as the crystal's primitive cell and folds its bands.", "Spin–orbit coupling, which is left out, splits a partly filled f shell, and may change this gap markedly.", "The remaining notes are on the crystal's structure and ground state.", "A partly filled 5f shell has several states in r²SCAN, and a calculation can end in one that is up to 0.1 eV per atom above the lowest, with another gap and another ranking of the magnetic orders.", "The ground state's moments on neptunium are the spins alone, without the orbital moments that spin–orbit coupling brings. The real moments on neptunium, and their order, may be quite different, or they may vanish.", "r²SCAN puts the filled 5f levels of neptunium too high and the empty ones too low, so the real gap may be much wider than r²SCAN's.", "r²SCAN can choose the wrong magnetic order, or give one to a crystal that really has none."], "values": {"band_gap_eV": 2.05, "gap_type": "indirect", "least_direct_gap_eV": 2.12, "band_gap_with_spin_orbit_eV": null}, "structure": {"cell": {"a": 6.574, "b": 11.393, "c": 6.968, "beta": 108.3}, "sites": [["Na", "2a", 0, 0, 0], ["Na", "4g", 0, 0.3321, 0], ["Mg", "4h", 0, 0.1667, 0.5], ["Np", "2d", 0, 0.5, 0.5], ["S", "4i", 0.2422, 0, 0.7201], ["S", "8j", 0.2393, 0.3342, 0.7208]], "relaxed_in": "r²SCAN", "starting_structure": "a calculated one from the Alexandria database"}, "ground_state": {"method": "r²SCAN", "program": "dft", "energy_above_hull_meV_per_atom": 19, "band_gap_eV": 0.91, "band_gap_with_spin_orbit_eV": 0.67, "magnetic_order": "antiferromagnetic"}, "notes_on_the_results": {"notes": ["HSE06 with spin–orbit coupling isn't set up here for magnets. The change that the coupling makes in r²SCAN would leave a gap of 1.82 eV, but what it does to this partly filled shell there needn't hold in HSE06.", "The remaining notes are on the crystal's structure and ground state.", "A run with spin–orbit coupling can settle in several states, so it was started both afresh and from the saved density of a run without the coupling. The start from the density gives the values with the coupling, since it ended 25 meV per Np atom below the fresh start, which had a gap of 0.66 eV. These starts can't rule out a still lower state. Each run that read the density was on the DFT code, and its time includes a repeat of the run that saved it."]}, "run_times": {"this_property": ["HSE06 single point with band energies, 2 runs (24 atoms, 18 k-points, bands at 5 k-points, spin-polarised): 25 to 43 min each on 16 vCPUs (Intel Xeon).", "PBEsol+U single point, 2 runs (24 atoms, 9 k-points, spin-polarised): 27 s to 1.9 min each on 4 vCPUs (Intel Xeon).", "PBEsol+U search for the lowest filling of the orbitals (24 atoms, 9 k-points, spin-polarised, light settings): 12 min on 4 vCPUs (Intel Xeon).", "Together these used 19 vCPU-hours."]}}